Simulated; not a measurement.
{"formula": "Fe2Pd6Ge", "space_group": "Fmmm", "property": "plasma frequency and Fermi velocity", "method": {"name": "r²SCAN", "program": "The DFT code and BoltzTraP2 26.3.1", "known_error": "In our tests on 28 metals, its plasma frequencies missed the measured ones by 13% in the median and were mostly too high, most of all in the magnets Fe and FeSn, at 1.7 and 2.6 times the measured."}, "notes": ["BoltzTraP2 interpolated the bands from 2106 irreducible k-points. The sums over the Fermi surface are at 300 K, without spin–orbit coupling. The plasma frequency is Drude's, unscreened. All electrons are taken to have one mean free path λ, which isn't calculated. Correlations that make electrons heavier are left out.", "These are the figures of the magnetic order that is given, and can change much with that order.", "The remaining notes are on the crystal's structure and ground state.", "r²SCAN puts the magnetic metals Cr, Fe and Co too low in energy beside many of their compounds, so one that has been made can seem unstable, most of all where that element is among its competing phases.", "r²SCAN can give a metal moments that are too large, or that the real one lacks, and can choose the wrong order."], "caution": "The crystal's structure or ground state is in some doubt; see the notes after the results.", "values": {"plasma_frequency_eV": 4.69, "rms_fermi_velocity_1e5_m_per_s": 5.3, "resistivity_times_mean_free_path_1e-16_ohm_m2": 13.9, "lowest_plasma_frequency_eV": 4.55, "highest_plasma_frequency_eV": 4.76, "resistivity_times_mean_free_path_along_best_axis_1e-16_ohm_m2": 12.5, "resistivity_times_mean_free_path_along_worst_axis_1e-16_ohm_m2": 15.8, "spin_polarisation_of_current_percent": 54}, "structure": {"cell": {"a": 4.238, "b": 9.666, "c": 12.71}, "sites": [["Fe", "8i", 0, 0, 0.3311], ["Pd", "8h", 0, 0.3499, 0], ["Pd", "16m", 0, 0.1526, 0.166], ["Ge", "4a", 0, 0, 0]], "relaxed_in": "r²SCAN", "starting_structure": "a calculated one from the Alexandria database"}, "ground_state": {"method": "r²SCAN", "program": "dft", "energy_above_hull_meV_per_atom": 40, "magnetic_order": "ferromagnetic"}, "notes_on_the_results": {"notes": ["The plasma frequency is 4.76 eV along a, 4.76 along c and 4.55 along b, with a root mean square of 4.69.", "The resistivity times λ is 12.5 × 10⁻¹⁶ Ω m² along a, 13.9 along c and 15.8 along b, with a harmonic mean of 13.9.", "The mean plasma frequency is 4.11 eV for the majority spin and 2.26 eV for the minority spin, which add in squares. In these sums the two spins have 0.16 and 0.28 states per eV and atom, with root-mean-square velocities of 7.69 and 3.20 × 10⁵ m/s. With one relaxation time, the current's spin polarisation is 54%, in favour of the majority spin.", "The remaining notes are on the crystal's structure and ground state.", "The crystal's relaxation moved far from the starting structure."]}, "run_times": {"this_property": ["r²SCAN single point with band energies, 12 runs (9 atoms, 648 k-points, spin-polarised): from 14 s (bands at 421 k-points) to 77 s (bands at 320 k-points) on 16 vCPUs, summing to 6.9 min.", "BoltzTraP2, band interpolation and Boltzmann transport, 4 runs (9 atoms, 12 bands): from 18 s (121 irreducible k-points) to 43 s (2,106 irreducible k-points) on 4 vCPUs (AMD EPYC), summing to 1.7 min.", "Together these used 2.0 vCPU-hours."]}}